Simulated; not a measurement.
{"formula": "Ba8SrCa3W4O24", "space_group": "P-1", "property": "band gap under pressure", "method": {"name": "r²SCAN, from cells of slightly less and more volume with the shape and atoms relaxed, at 0 K", "program": "dft", "known_error": "In our tests of r²SCAN on nine mostly stiff crystals without moments, the gap's dE/d ln V was on average 1.0 eV from the measured one and its dE/dP 7 meV per GPa, though a soft crystal's error per GPa can be many times that."}, "notes": ["The slopes leave out spin–orbit coupling, which can change them.", "The remaining notes are on the crystal's structure and ground state.", "In a wide-gap oxide of Ti, V, Nb, Ta, Mo or W, the gap in r²SCAN is typically 0 to 15% below the measured edge of absorption, by our tests."], "caution": "Some of these results are doubtful; see the notes after them.", "values": {"gap_slope_with_pressure_meV_per_GPa": null, "gap_slope_with_log_volume_eV": null, "least_direct_gap_slope_with_log_volume_eV": null, "hydrostatic_bulk_modulus_GPa": null}, "structure": {"cell": {"a": 5.946, "b": 10.405, "c": 10.324, "alpha": 80.79, "beta": 73.3, "gamma": 89.97}, "sites": [["Ba", "2i", 0.0655, 0.6829, 0.8743], ["Ba", "2i", 0.1928, 0.0638, 0.6203], ["Ba", "2i", 0.3131, 0.4377, 0.3755], ["Ba", "2i", 0.4356, 0.8051, 0.1285], ["Sr", "1a", 0, 0, 0], ["Ca", "1e", 0.5, 0.5, 0], ["Ca", "2i", 0.2484, 0.7511, 0.5005], ["W", "2i", 0.1257, 0.3782, 0.7474], ["W", "2i", 0.3705, 0.1266, 0.252], ["O", "2i", 0.0621, 0.2116, 0.8641], ["O", "2i", 0.0802, 0.6717, 0.3515], ["O", "2i", 0.1211, 0.1972, 0.3836], ["O", "2i", 0.1389, 0.5555, 0.127], ["O", "2i", 0.1414, 0.0839, 0.1666], ["O", "2i", 0.1891, 0.5469, 0.6328], ["O", "2i", 0.3106, 0.9571, 0.3693], ["O", "2i", 0.3289, 0.4278, 0.8496], ["O", "2i", 0.3899, 0.9456, 0.8794], ["O", "2i", 0.3894, 0.31, 0.6246], ["O", "2i", 0.4115, 0.8267, 0.6536], ["O", "2i", 0.438, 0.2947, 0.1339]], "relaxed_in": "r²SCAN", "starting_structure": "a calculated one from the Materials Project"}, "ground_state": {"method": "r²SCAN", "program": "dft", "energy_above_hull_meV_per_atom": 2, "band_gap_eV": 3.34, "band_gap_with_spin_orbit_eV": 3.32, "magnetic_order": "none"}, "notes_on_the_results": {"notes": ["Under pressure the cell's shape doesn't follow smoothly, so the numbers that follow may be far off, and don't count as results. With 2% less and more volume (steps of 0.02 in ln V), and the shape and atoms relaxed, the pressure changes by +2.53 and −2.30 GPa, which is a bulk modulus of 121 GPa. Each 1% of volume changes a by 0.36%, b by 0.29% and c by 0.35%, and the angles too. The r²SCAN gap changes by +29 meV when squeezed and by −29 meV when stretched, so dE/d ln V is −1.44 eV and dE/dP is 11.9 meV per GPa. The least direct gap is given no slope, since the cell folds the bands of a smaller one.", "Its elastic constants didn't settle whether the structure is mechanically stable, and these results are for it with its symmetry kept."]}, "run_times": {"this_property": ["r²SCAN relaxation in a fixed cell, 11 runs (40 atoms, 72 k-points): from 35 s (3 steps) to 3.3 min (6 steps) on 16 vCPUs, summing to 19 min.", "r²SCAN single point with band energies, 3 runs (40 atoms, 16 k-points): from 27 s to 33 s (both of those: bands at 51 k-points) on 16 vCPUs, summing to 88 s.", "Together these used 5.5 vCPU-hours."]}}